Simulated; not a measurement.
{"formula": "SiO2", "space_group": "Pna2_1", "property": "effective masses", "method": {"name": "r²SCAN without spin–orbit coupling or phonons, as the bare bands' conductivity masses, averaged over each edge's carriers at 300 K", "program": "The DFT code and BoltzTraP2 26.3.1", "known_error": "We have no test on bands as narrow as its holes', whose masses depend strongly on the functional, and whose real carriers often hop as small polarons, while in our tests the electrons' masses of 12 semiconductors were 8% off HSE06's."}, "notes": ["A carrier's mass is the harmonic mean over directions.", "The distance to the next band is the least at one k-point, among the states within 0.1 eV of the edge.", "Coordinates of k are in the reciprocal axes of the conventional cell.", "The remaining notes are on the crystal's structure and ground state.", "A real form can lie above another if it is made at high pressure or temperature. DFT can also misrank two forms, as r²SCAN puts rutile above anatase, and hcp Co above bcc.", "The gap in r²SCAN is typically 20 to 30% too narrow, by our tests."], "caution": "The crystal's structure or ground state is in some doubt; see the notes after the results.", "structure": {"cell": {"a": 5.041, "b": 6.971, "c": 5.014}, "sites": [["Si", "4a", 0.0454, 0.1249, 0], ["O", "4a", 0.0159, 0.053, 0.3043], ["O", "4a", 0.1565, 0.6994, 0.4469]], "relaxed_in": "r²SCAN", "starting_structure": "a calculated one from the Alexandria database"}, "values": {"electron_mass_mₑ": 0.55, "electron_density_of_states_mass_mₑ": 0.55, "effective_density_of_conduction_states_at_300_K_per_cm3": 1e+19, "conduction_bottom_at": "Γ", "distance_to_the_next_conduction_band_eV": 2.79, "hole_mass_mₑ": 3.0, "hole_masses_by_direction_mₑ": {"along b": 2.3, "along a": 2.5, "along c": 6.3}, "hole_density_of_states_mass_mₑ": 9.7, "effective_density_of_valence_states_at_300_K_per_cm3": 7.6e+20, "valence_top_at": "zone-boundary point k = (0, 0.5, 0.5)", "distance_to_the_next_valence_band_eV": 0.0}, "measured": ["Measured on SiO2 (amorphous): electron mass 0.5 m_e (film, tunnelling effective mass, thermally grown thin oxide, Fowler-Nordheim tunnelling)."], "ground_state": {"method": "r²SCAN", "program": "dft", "energy_above_hull_meV_per_atom": 6, "magnetic_order": "none"}, "notes_on_the_results": {"notes": ["The valence band comes within 0.02 eV of its top at Γ too.", "Two bands meet at the valence top, to within 5 meV.", "The remaining notes are on the crystal's structure and ground state.", "The crystal lies 6 meV per atom above another structure of this formula, a measured one (COD 9005017) in space group P3_221."]}, "run_times": {"this_property": ["r²SCAN single point with band energies, 2 runs (12 atoms, 72 k-points): 8 s (bands at 1 k-point) and 20 s (bands at 60 k-points) on 4 vCPUs.", "r²SCAN single point with band energies, 5 runs (12 atoms, 72 k-points): from 7 s (bands at 110 k-points) to 13 s (bands at 320 k-points) on 16 vCPUs (AMD EPYC), summing to 48 s.", "BoltzTraP2, band interpolation and Boltzmann transport (12 atoms, 5 bands, 644 irreducible k-points): 34 s on 4 vCPUs (AMD EPYC).", "Together these used 17 vCPU-minutes."]}}